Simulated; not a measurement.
{"title": "Cr dissolved in IrSi", "series": ["Cr in silicides, between the sites", "Cr in silicides, on a metal's site", "Cr in silicides, on a non-metal's site", "Guests in IrSi, between the sites", "Guests in IrSi, on the Ir site", "Guests in IrSi, on the Si site"], "method": "Plane-wave PAW DFT in our DFT code, in a neutral periodic cell of the ideal crystal, of fixed size, at 0 K, with no zero-point energy or spin–orbit coupling. The learned potential PET-OMat-S 1.0 proposed starting structures, and gives none of the values. r²SCAN relaxed them with quicker settings: a 2×2×2 k-mesh, a smearing of 0.2 eV, coarser grids, larger cores for a host's late metals, and plane waves that fade out around 390 eV. r²SCAN's energies are single points at those structures, on a 6×6×5 mesh (interpolated from a coarser one) with that cutoff at 570 eV and a search for lower electronic and magnetic states, and are extrapolated from a smearing of 0.1 eV to none. PBEsol, RPBE and optB86b-vdW gave single points on the coarse mesh, with spin only where r²SCAN has moments and with those structures stretched to each one's own lattice, and take r²SCAN's correction for the mesh.", "definitions": "A solution energy is that of putting one guest atom in the crystal, and is positive where that costs energy. The guest comes from body-centred cubic Cr, begun antiferromagnetic, whose atoms' moments, in μB, are 2.5 in r²SCAN, 0.0 in PBEsol, 1.4 in RPBE and 0.8 in optB86b-vdW. A removed host atom goes to a reservoir at either of two limits. Each is where the host meets that pure element (face-centred cubic Ir; diamond-cubic Si) or, if that comes first, where the other element's vacancies cost nothing. Each method has its own limits, which are named as in r²SCAN. These are outer bounds, which ignore antisites, the host's other compounds and any that the guest would form. A relaxation volume is by how much the defect would swell the crystal at a fixed shape (which the bulk modulus also assumes), from the cell's pressure. The strain energy is roughly what that swelling would take off the solution energy, and hasn't been taken off. A route's highest saddle includes the making of any vacancy, and so is its activation energy in equilibrium, along its easiest direction. Routes and sites that aren't listed aren't compared, and may be lower.", "known_errors": "These solution energies haven't been checked against measurements. Interstitials' barriers in compounds haven't been checked against measurements. In compounds, activation energies were on average 51% off the measured ones, and 9 of 10 were too high. That misses our mark for the values. In tests, a final mesh 1.6 times as dense moved 9 solution energies by 0.03 eV on average (0.9% of their size, and 0.06 eV at most). Cells of twice the size moved 15 solution energies by 0.05 eV on average (1.4% of their size, and 0.19 eV at most). VASP in our DFT code's place moved 9 solution energies by 0.01 eV on average (0.3% of their size, and 0.03 eV at most).", "host": {"name": "IrSi", "structure": "MnP type", "space_group": "Pnma (62)", "r²SCAN lattice constants, Å": [5.54, 3.259, 6.265], "r²SCAN bulk modulus, GPa": 242, "supercell": "96 sites, at least 11.61 Å from their images", "formation energy, eV per atom": {"r²SCAN": -0.73, "PBEsol": -0.73, "RPBE": -0.66, "optB86b-vdW": -0.65}, "r²SCAN mean Bader charges, e": {"Ir": -1.32, "Si": 1.32}, "r²SCAN chemical potentials, in eV from the pure elements'": {"Ir-rich": {"Ir": 0.0, "Si": -1.46}, "Si-rich": {"Ir": -1.46, "Si": 0.0}}}, "sites": {"on the Ir site": {"solution energy, eV": {"against pure Ir": {"r²SCAN": 0.97, "PBEsol": 1.12, "RPBE": 0.96, "optB86b-vdW": 1.06}, "Ir-rich": {"r²SCAN": 0.97, "PBEsol": 1.12, "RPBE": 0.96, "optB86b-vdW": 1.06}, "Si-rich": {"r²SCAN": -0.49, "PBEsol": -0.34, "RPBE": -0.37, "optB86b-vdW": -0.23}}, "agreement": "r²SCAN, PBEsol, RPBE and optB86b-vdW put its value against pure Ir from 0.96 to 1.12 eV, a spread of 16% of r²SCAN's value.", "in r²SCAN": {"guest's nearest atoms' distances, Å": {"Si": [2.47, 2.47, 2.5, 2.51, 2.58, 2.58], "Ir": [2.76, 2.79, 2.89, 2.89, 3.17, 3.17]}, "guest's Bader charge, e": 0.83, "guest's Bader volume, Å³": 10.3, "guest's moment, μB": 2.79, "relaxation volume, Å³": 0.1, "those distances in the perfect crystal, Å": {"Si": [2.4, 2.4, 2.44, 2.46, 2.56, 2.56], "Ir": [2.83, 2.83, 3.04, 3.04]}, "guest's distance from the site, Å": 0.08, "largest move of a host atom, Å": 0.11, "strain energy of the fixed cell, eV": 0.0, "atoms around the guest (x y z from it, Å)": "Si -1.03 1.60 1.57; Si -1.03 -1.60 1.58; Si -1.86 0.00 -1.67; Si 0.96 0.00 2.32; Si 1.79 -1.66 -0.83; Si 1.79 1.66 -0.83; Ir 2.70 0.00 0.60; Ir -2.72 0.00 0.63; Ir -0.03 -1.54 -2.45; Ir -0.03 1.54 -2.45; Ir 0.00 -3.17 0.10; Ir 0.00 3.17 0.10"}}, "on the Si site": {"solution energy, eV": {"against pure Si": {"r²SCAN": 2.41, "PBEsol": 2.81, "RPBE": 2.32, "optB86b-vdW": 2.45}, "Ir-rich": {"r²SCAN": 0.94, "PBEsol": 1.35, "RPBE": 1.0, "optB86b-vdW": 1.16}, "Si-rich": {"r²SCAN": 2.41, "PBEsol": 2.81, "RPBE": 2.32, "optB86b-vdW": 2.45}}, "agreement": "r²SCAN, PBEsol, RPBE and optB86b-vdW put its value against pure Si from 2.32 to 2.81 eV, a spread of 20% of r²SCAN's value.", "in r²SCAN": {"guest's nearest atoms' distances, Å": {"Ir": [2.48, 2.48, 2.58, 2.6, 2.63, 2.63], "Si": [2.74, 2.74]}, "guest's Bader charge, e": 1.07, "guest's Bader volume, Å³": 9.9, "guest's moment, μB": 2.52, "relaxation volume, Å³": 2.2, "those distances in the perfect crystal, Å": {"Ir": [2.4, 2.4, 2.44, 2.46, 2.56, 2.56], "Si": [2.71, 2.71]}, "guest's distance from the site, Å": 0.23, "largest move of a host atom, Å": 0.25, "strain energy of the fixed cell, eV": 0.0, "atoms around the guest (x y z from it, Å)": "Ir -1.03 1.87 1.27; Ir -1.03 -1.87 1.27; Ir 1.78 -0.01 -1.88; Ir -0.96 0.00 -2.41; Ir 1.76 -1.83 0.67; Ir 1.76 1.83 0.67; Si -1.97 1.63 -0.99; Si -1.97 -1.63 -0.99; Si 0.03 -3.31 -0.29; Si 0.03 3.31 -0.29; Si -2.66 0.00 2.04; Si 2.71 0.00 2.00; Si 0.78 -1.68 2.92; Si 0.78 1.68 2.92"}}, "added, as an interstitial": {"solution energy, eV": {"r²SCAN": 1.97, "PBEsol": 2.07, "RPBE": 1.73, "optB86b-vdW": 1.73}, "agreement": "r²SCAN, PBEsol, RPBE and optB86b-vdW put it from 1.73 to 2.07 eV, a spread of 17% of r²SCAN's value.", "in r²SCAN": {"form": "The guest lies off the sites, 1.94 Å from the nearest.", "guest's nearest atoms' distances, Å": {"Si": [2.28, 2.28, 2.33, 2.36], "Ir": [2.5, 2.5, 2.53, 2.54, 2.57, 2.63]}, "guest's Bader charge, e": 0.73, "guest's Bader volume, Å³": 8.4, "guest's moment, μB": 1.83, "relaxation volume, Å³": 15.8, "atoms around the guest (x y z from it, Å)": "Si 0.14 1.91 -1.23; Si 0.14 -1.91 -1.23; Si -0.78 0.00 2.20; Si 2.36 0.00 -0.07; Ir 1.16 -1.87 1.18; Ir 1.16 1.87 1.18; Ir -1.61 -1.84 0.68; Ir -1.61 1.84 0.68; Ir -1.68 0.00 -1.94; Ir 1.06 0.00 -2.41; Si -3.37 0.00 -0.20", "strain energy of the fixed cell, eV": 0.14}}}, "compared": {"Ir-rich": {"lowest of these sites": {"r²SCAN": "Si site", "PBEsol": "Ir site", "RPBE": "Ir site", "optB86b-vdW": "Ir site"}, "each route's highest saddle over the guest on its lowest site, eV": {"as an interstitial": {"r²SCAN": 2.64, "PBEsol": 2.9, "RPBE": 2.56, "optB86b-vdW": 2.69}, "by Ir vacancies": {"r²SCAN": 4.86, "PBEsol": 4.82, "RPBE": 4.35, "optB86b-vdW": 4.38}}, "lowest of these routes": {"r²SCAN": "as an interstitial", "PBEsol": "as an interstitial", "RPBE": "as an interstitial", "optB86b-vdW": "as an interstitial"}}, "Si-rich": {"lowest of these sites": {"r²SCAN": "Ir site", "PBEsol": "Ir site", "RPBE": "Ir site", "optB86b-vdW": "Ir site"}, "each route's highest saddle over the guest on its lowest site, eV": {"as an interstitial": {"r²SCAN": 4.08, "PBEsol": 4.35, "RPBE": 3.88, "optB86b-vdW": 3.99}, "by Ir vacancies": {"r²SCAN": 3.37, "PBEsol": 3.37, "RPBE": 3.02, "optB86b-vdW": 3.08}}, "lowest of these routes": {"r²SCAN": "by Ir vacancies", "PBEsol": "by Ir vacancies", "RPBE": "by Ir vacancies", "optB86b-vdW": "by Ir vacancies"}}}, "run_times": ["r²SCAN relaxation of the perfect supercell, in our DFT code (96 atoms): 40 s on 16 vCPUs (AMD EPYC).", "r²SCAN single points at the full cutoff, on the fine mesh with a search for lower electronic states, and on the coarse mesh, in our DFT code, 7 runs (96 to 97 atoms): 26 to 37 s each on one H100.", "single points in PBEsol, RPBE, optB86b-vdW, in our DFT code, 4 runs (96 to 97 atoms): 12 to 75 s each on one H100.", "relaxations of a reference crystal or molecule in each functional, in our DFT code, 8 runs (1 to 8 atoms): 8 to 105 s each on 8 vCPUs (AMD EPYC, AMD EPYC 9755).", "a search for single sites' forms with the learned potential PET-OMat-S 1.0, which only proposes structures, 2 runs (96 atoms): 47 to 49 s each on 4 vCPUs (AMD EPYC).", "r²SCAN relaxations of one site, in our DFT code, 2 runs (96 atoms): 178 to 339 s each on 8 vCPUs (AMD EPYC 9755, Intel Xeon 6975P-C).", "a search for forms and paths with the learned potential PET-OMat-S 1.0, which only proposes structures, 2 runs (97 atoms): 745 to 1,103 s each on 8 vCPUs (AMD EPYC).", "a stretch of the search for the lowest path, which is many r²SCAN relaxations and elastic bands, in our DFT code (97 atoms): 599 s on one H100."]}